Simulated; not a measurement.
{"formula": "YSeF", "space_group": "P2_1/m", "property": "point defect", "of": {"defect": "Cl on Se's site", "site": ["Se", "2e", 0.1602, 0.25, 0.9885]}, "method": {"name": "r²SCAN supercell at one k-point, searched from several starting structures in PBEsol, corrected for its size, and set against HSE06's band edges", "program": "VASP 6.6.1, with our DFT code for the band edges and the permittivity, and pydefect 0.10.1 for the correction"}, "notes": ["The remaining notes are on the crystal's structure and ground state.", "The gap in r²SCAN is typically 20 to 30% too narrow, by our tests."], "caution": "Some of these results are doubtful; see the notes after them.", "values": {"host_band_gap_eV": 3.05, "stable_charges": [1, 0], "further_charges_may_be_stable": true, "transition_levels": [{"charges": "+1/0", "above_valence_band_eV": null, "below_conduction_band_eV": null}], "formation_energy_with_fermi_level_at_valence_band_top_eV": {"+1": -1.86, "0": null}, "formation_energy_with_fermi_level_in_mid_gap_eV": -0.33, "growth_for_these_energies": {"favours_the_defect": "most", "chemical_potentials_from_elements_at_0_K_eV": {"Cl": -2.92, "Se": -2.5}, "in_equilibrium_with": ["the phases into which the crystal would decompose, in its place", "solid Y₂Se₃ from the Materials Project", "solid YCl₃ from the Materials Project", "solid Y₃Se₄ (structure by analogy)"]}, "unpaired_electrons": {"+1": 0, "0": 1}}, "structure": {"cell": {"a": 9.982, "b": 4.086, "c": 13.033, "beta": 104.73}, "sites": [["Y", "2e", 0.0389, 0.25, 0.3799], ["Y", "2e", 0.377, 0.25, 0.8864], ["Y", "2e", 0.5443, 0.25, 0.3726], ["Y", "2e", 0.8831, 0.25, 0.8609], ["Se", "2e", 0.1602, 0.25, 0.9885], ["Se", "2e", 0.3289, 0.25, 0.4819], ["Se", "2e", 0.5868, 0.25, 0.7708], ["Se", "2e", 0.7579, 0.25, 0.2642], ["F", "2e", 0.0859, 0.25, 0.2062], ["F", "2e", 0.5503, 0.25, 0.0444], ["F", "2e", 0.9128, 0.25, 0.6935], ["F", "2e", 1.0189, 0.25, 0.5501]], "relaxed_in": "r²SCAN", "starting_structure": "a calculated one from the Materials Project"}, "ground_state": {"method": "r²SCAN", "program": "our DFT code", "energy_above_hull_meV_per_atom": 12, "magnetic_order": "none"}, "notes_on_the_results": {"notes": ["Charges from +1 to −1 were calculated, in a supercell of 72 atoms whose images lie 10.0 Å apart. There, at one mean-value k-point, away from Γ, VASP relaxed twelve defect structures with PBEsol, and then, with r²SCAN, the best at each charge that the defect held. A relaxation stops, often at its first step in the second functional, once it is predicted to gain under 4 meV more in the first or 8 meV in the second, and that gain is counted. One that runs out of steps may have up to 50 meV left. The size correction (after Kumagai and Oba) uses a static permittivity of 12.8 to 13.7 by axis. Of three sites it is on the one that is lowest at a charge of +1, by 0.11 and 0.19 eV in PBEsol. Its other charges were started only there, and on another site its levels may differ. Of the four sites that Se has, only three were calculated.", "Aligned by the mean electrostatic potential, HSE06's valence-band top lies 0.29 eV below r²SCAN's, and its conduction-band bottom 0.19 eV above r²SCAN's, whose gap is 2.58 eV with the supercell's settings. Unless it is said below, a deep level stays put while those edges move, so its depth changes by that edge's shift.", "It isn't known whether the defect can turn negative.", "At a charge of +1, it has 4 Y at 2.87 to 3.05 Å and 1 F at 3.02 Å, where Se had 4 Y at 2.81 to 2.94 Å and 1 F at 3.11 Å. At a charge of 0 the defect has the localised electron. It is shared by two Y, which close from 4.16 to 3.90 Å and hold 28% and 24% of its orbital.", "These energies put the crystal 12 meV per atom above its competing phases of other formulas, which is within the functional's error, so it is taken as level with them, which narrows the chemical potentials' range or fixes them.", "The following capture's numbers are only for information, and aren't settled, since the energy of one of its two charges isn't. At a charge of 0 the defect can capture a hole from the valence-band top, which frees 2.87 eV. The atoms then move, by 2.8 amu^½ Å in mass-weighted distance, and give 0.40 eV to phonons, so the emission peaks at 2.47 eV. Of that relaxation, 0.18 eV is the correction for the cell's size, mostly for the ions' polarisation beyond it. The motion and its forces are only those within the cell. By the forces that set off that motion, the phonons' mean energy is 28 meV, and so the Huang–Rhys factor is 14. That makes the band 0.25 eV wide at half its height in the cold, and 0.35 eV at 300 K. The two states' parabolas cross 3.8 eV up, which is the classical barrier to capture without light. Any error in HSE06's gap passes into these energies.", "At a charge of −1 the extra electrons spread widely from each of the search's usual starting structures that settled in PBEsol, whose conduction band lies too low. So four distorted starting structures were relaxed again at a k-point where that band lies 0.13 eV higher. None gave a settled structure with those electrons localised in the gap. A DX centre isn't ruled out.", "At a charge of 0 the electron is loosely trapped. In our tests such ones came out up to 1.1 eV deeper than in HSE06, so that charge's energy and levels aren't settled.", "These numbers aren't settled, and are only for information. With the Fermi level at the valence-band top, the formation energy came out at 1.02 eV at a charge of 0. A localised carrier's energy is from an orbital of the distorted cell without it, and moves with its band edge from r²SCAN to HSE06. Counted from the valence-band top, the runs put the level (+1/0) at 2.87 eV.", "Cl₂ and F₂ are taken as no richer than at 1000 K and 1 bar, and all else is at 0 K. With the Fermi level less than 1.86 eV above the valence-band top its energy is below zero, so it would form until it had pushed the Fermi level back.", "Only the nearest neighbours are listed, so longer bonds may be left out. HSE06 often makes so wide a gap too narrow, by a few tenths of an eV or, in the widest, by over 2 eV, so levels may lie further from one edge or both than is given, and one just inside the true gap may be missed. The edges' error also passes into the formation energies of charged states, and of those with a shallow or localised carrier."], "on_the_method": {"known_error": "Twenty donors' levels were 0.15 eV from measured ones on average, but the seven deeper than 0.1 eV were 0.4 off and the worst 1.4; formation energies were 0.5 eV off for Schottky and Frenkel pairs, nearly all in halides, and a like calculation of neutral oxygen vacancies was 0.8 eV off."}}, "run_times": {"this_property": ["Our DFT code, r²SCAN single point (24 atoms, 18 k-points): 19 s on 4 vCPUs (AMD EPYC).", "Our DFT code, HSE06 single point with band energies (24 atoms, 18 k-points, bands at 2 k-points): 4.5 min on 16 vCPUs (AMD EPYC).", "Our DFT code, r²SCAN single point with band energies (24 atoms, 36 k-points, bands at 4 k-points): 11 s on 16 vCPUs (AMD EPYC).", "Our DFT code, r²SCAN DFPT Γ-point phonons, permittivity and Born charges with their ground state (24 atoms, 36 k-points, further k-points of its own for the field's response): 3.0 min on 16 vCPUs (AMD EPYC).", "pydefect, finite-size charge corrections, 14 runs: 2 to 4 s each on 4 vCPUs, summing to 33 s.", "Its runs, timed or not, include those on the perfect crystal, and any on an element, but not those behind its hull of competing phases."]}}